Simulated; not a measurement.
{"series": "Added H atoms in amorphous In₂O₃ (in cells of 150 atoms)", "what_changes": "the site", "about": "These values are gathered from the members' own records, and the series may have further members that aren't given here. A pair of members is compared in the methods that have both. The methods disagree on it if two put it in opposite orders, each by more than any stated margin, and it's otherwise too close to tell if one is within that margin. Signs are counted likewise. A percentage is null where the mean size is within the margin. Agreement between methods doesn't show that they're right.", "quantities": [{"quantity": "the level (+1/−1) from the conduction edge, in eV", "methods_and_checks": ["Plane-wave PAW DFT, in periodic amorphous cells of 52 to 72 metal atoms that a learned potential quenched and r²SCAN relaxed. r²SCAN found the structures, and the hybrids are single points there. DD-PBE0 has 1/ε∞ of exact exchange, and HISS is a double range-separated hybrid. \"HSE06, relaxed\" is no single point, but has each structure converged again in HSE06. At each charge DFT relaxed starting structures about the site, and for a full shell that stayed there a learned potential proposed more. The lowest form at the site was taken, which needn't be the lowest in the cell. Where hops were searched, it then settled, step by step, into any lower minimum that it reaches with its electrons kept, either over less than 0.2 eV or, if that minimum is no hop away, by a way no higher than its lowest hop. Values are for the settled form unless they say otherwise. H was searched throughout one sphere, of radius 3.5 Å about an O, so its forms lie at different places. At +1 it's a hydroxyl. At −1 it was searched as H⁻ on metal, and separately as a hydroxyl beside two electrons that metals trap within 4.2 Å of the H, and a level takes the lower of those in each method unless it says otherwise. That second search mostly began by drawing two metals together as the O between them made way, or by making room for a lone pair on any Sn, Sb or Ge. It had no learned potential, hops or settling, so how fast its form arises is unknown, and charge 0 wasn't started from it. A formation energy has the Fermi level at the conduction edge, counts O from ½O₂ and H from ½H₂ at rest, and has Kumagai and Oba's correction for a charge's images. A level (q/q′) is the Fermi level at which those charges tie. Levels are counted from the same method's conduction edge in the perfect cell, with its atoms at rest, so a negative one is in the gap and a positive one in the band. A site that has no such form, as one that traps nothing, has no value. A random sample of defects was repeated, across some tens of amorphous oxides of In or Sn with various other cations. From each method's conduction edge, 136 levels lay on average 0.53 eV higher in r²SCAN than in the RPA with G₀W₀'s edge, and 0.38 higher in HSE06 (20 and 14% of G₀W₀'s gap). DD-PBE0's and HISS's differed from the RPA's by 2 and 4% of it (root mean squares), though their gaps are 19 and 23% wider. None of those was a one-electron level, or that of a hydroxyl's own search. Shallow forms may ionise in a larger cell. Nothing that this method gives for defects in this film has been checked against measurements. Against six measured amorphous oxides with Sn or Mg, HSE06's gaps were on average 31% too narrow, and HISS's and DD-PBE0's 12 and 15% off (root mean squares). What follows is of the same method in oxides of In, Ga and Zn alone. We found no measured thermodynamic level or formation energy of this defect in an amorphous film, so those and their trends with composition are unchecked. r²SCAN and HSE06 make H a shallow donor in crystalline ZnO, In₂O₃ and β-Ga₂O₃, as H or muonium is observed to be, while DD-PBE0 and HISS put its (+1/−1) level 0.3 eV under β-Ga₂O₃'s conduction edge. In dense amorphous InGaZnO₄ each method makes the lowest H⁺ stabler than the lowest H⁻ up to the conduction edge, in all eight cells, and in HSE06 no neutral atom was stable at any of 58 sites, as measured carriers and muons imply. A hydroxyl beside two trapped electrons, which was searched after that check, is stabler than the cell's lowest H⁺ at the edge in one of them in DD-PBE0 and HISS, and in none in r²SCAN or HSE06. With no bar set, H⁻'s filled level there (at the 50 or so sites where it stood out from the valence band) was on average 27% shallower in HSE06 than a measured state that grows with H but may be OH's, and 3 to 6% deeper in HISS and DD-PBE0. Five of hydrogen's harmonic wavenumbers in crystalline ZnO and In₂O₃ were 5.3% from measured ones in r²SCAN (root mean square, with the stretches' anharmonicity taken out), which just misses our bar of 5%. HSE06's gap of amorphous InGaZnO₄ is 21% under measured ones, and DD-PBE0's and HISS's are 8 to 9% over."], "members": [{"member": "cell 1, site 113", "r²SCAN": 1.8, "HSE06": 1.65, "DD-PBE0": 1.4, "HISS": 1.21}, {"member": "cell 1, site 146", "note": "Its trapped form is shallow in r²SCAN.", "r²SCAN": 1.26, "HSE06": 1.17, "DD-PBE0": 0.92, "HISS": 0.92, "HSE06, relaxed": 1.11}, {"member": "cell 1, site 76", "note": "Its trapped form is shallow in r²SCAN.", "r²SCAN": 0.89, "HSE06": 0.82, "DD-PBE0": 0.56, "HISS": 0.61, "HSE06, relaxed": 0.77}, {"member": "cell 2, site 129", "note": "Its trapped form is shallow in r²SCAN.", "r²SCAN": 1.38, "HSE06": 1.28, "DD-PBE0": 1.03, "HISS": 1.04, "HSE06, relaxed": 1.25}, {"member": "cell 2, site 137", "note": "Its trapped form is shallow in r²SCAN.", "r²SCAN": 1.44, "HSE06": 1.27, "DD-PBE0": 1.02, "HISS": 0.99, "HSE06, relaxed": 1.22}, {"member": "cell 2, site 144", "note": "Its trapped form is shallow in r²SCAN.", "r²SCAN": 1.12, "HSE06": 0.99, "DD-PBE0": 0.73, "HISS": 0.73, "HSE06, relaxed": 0.95}, {"member": "cell 3, site 116", "note": "Its trapped form is shallow in r²SCAN.", "r²SCAN": 1.59, "HSE06": 1.47, "DD-PBE0": 1.21, "HISS": 1.19, "HSE06, relaxed": 1.43}, {"member": "cell 3, site 67", "note": "Its trapped form is shallow in r²SCAN.", "r²SCAN": 1.4, "HSE06": 1.26, "DD-PBE0": 1.0, "HISS": 0.93}, {"member": "cell 3, site 71", "r²SCAN": 1.61, "HSE06": 1.46, "DD-PBE0": 1.21, "HISS": 1.04, "HSE06, relaxed": 1.42}, {"member": "cell 4, site 119", "note": "Its trapped form is shallow in r²SCAN.", "r²SCAN": 1.12, "HSE06": 0.88, "DD-PBE0": 0.64, "HISS": 0.45}, {"member": "cell 4, site 148", "note": "Its trapped form is shallow in r²SCAN.", "r²SCAN": 1.35, "HSE06": 1.14, "DD-PBE0": 0.88, "HISS": 0.75, "HSE06, relaxed": 1.09}, {"member": "cell 4, site 82", "note": "Its defect led to a lower form of the cell. Its trapped form is shallow in r²SCAN.", "r²SCAN": 1.45, "HSE06": 1.33, "DD-PBE0": 1.07, "HISS": 1.06, "HSE06, relaxed": 1.3}, {"member": "cell 5, site 123", "r²SCAN": 1.95, "HSE06": 1.84, "DD-PBE0": 1.58, "HISS": 1.46, "HSE06, relaxed": 1.8}, {"member": "cell 5, site 60", "r²SCAN": 1.69, "HSE06": 1.62, "DD-PBE0": 1.36, "HISS": 1.25, "HSE06, relaxed": 1.58}, {"member": "cell 5, site 92", "r²SCAN": 1.82, "HSE06": 1.75, "DD-PBE0": 1.49, "HISS": 1.4, "HSE06, relaxed": 1.71}, {"member": "cell 6, site 109", "note": "Its trapped form is shallow in r²SCAN.", "r²SCAN": 1.6, "HSE06": 1.56, "DD-PBE0": 1.29, "HISS": 1.37, "HSE06, relaxed": 1.51}, {"member": "cell 6, site 60", "note": "Its trapped form is shallow in r²SCAN.", "r²SCAN": 0.9, "HSE06": 0.78, "DD-PBE0": 0.52, "HISS": 0.49, "HSE06, relaxed": 0.7}, {"member": "cell 6, site 63", "note": "Its trapped form is shallow in r²SCAN.", "r²SCAN": 1.26, "HSE06": 1.18, "DD-PBE0": 0.91, "HISS": 0.96, "HSE06, relaxed": 1.13}], "agreement": {"margin": 0.05, "all methods": {"on_each_member's_sign": {"agree": 18, "disagree": 0}, "on_each_pair's_order": {"agree": 122, "disagree": 5, "too_close_to_tell": 26}}, "HSE06 against r²SCAN": {"on_each_member's_sign": {"agree": 18, "disagree": 0}, "on_each_pair's_order": {"agree": 135, "disagree": 0, "too_close_to_tell": 18}, "mean_difference": -0.121, "mean_absolute_difference_as_percent_of_the_mean_size": 8.5, "mean_absolute_difference_in_changes_between_members_as_percent_of_their_mean_size": 16.4}, "DD-PBE0 against r²SCAN": {"on_each_member's_sign": {"agree": 18, "disagree": 0}, "on_each_pair's_order": {"agree": 135, "disagree": 0, "too_close_to_tell": 18}, "mean_difference": -0.378, "mean_absolute_difference_as_percent_of_the_mean_size": 26.6, "mean_absolute_difference_in_changes_between_members_as_percent_of_their_mean_size": 14.9}, "HISS against r²SCAN": {"on_each_member's_sign": {"agree": 18, "disagree": 0}, "on_each_pair's_order": {"agree": 122, "disagree": 5, "too_close_to_tell": 26}, "mean_difference": -0.432, "mean_absolute_difference_as_percent_of_the_mean_size": 30.4, "mean_absolute_difference_in_changes_between_members_as_percent_of_their_mean_size": 38.8}, "HSE06, relaxed against r²SCAN": {"on_each_member's_sign": {"agree": 15, "disagree": 0}, "on_each_pair's_order": {"agree": 94, "disagree": 0, "too_close_to_tell": 11}, "mean_difference": -0.156, "mean_absolute_difference_as_percent_of_the_mean_size": 11.0, "mean_absolute_difference_in_changes_between_members_as_percent_of_their_mean_size": 14.7}}}, {"quantity": "the level (+1/−1) from the conduction edge once each charge has made the most downhill of its lowest few hops, if any, in eV", "methods_and_checks": ["Plane-wave PAW DFT, in periodic amorphous cells of 52 to 72 metal atoms that a learned potential quenched and r²SCAN relaxed. r²SCAN found the structures, and the hybrids are single points there. DD-PBE0 has 1/ε∞ of exact exchange, and HISS is a double range-separated hybrid. \"HSE06, relaxed\" is no single point, but has each structure converged again in HSE06. At each charge DFT relaxed starting structures about the site, and for a full shell that stayed there a learned potential proposed more. The lowest form at the site was taken, which needn't be the lowest in the cell. Where hops were searched, it then settled, step by step, into any lower minimum that it reaches with its electrons kept, either over less than 0.2 eV or, if that minimum is no hop away, by a way no higher than its lowest hop. Values are for the settled form unless they say otherwise. H was searched throughout one sphere, of radius 3.5 Å about an O, so its forms lie at different places. At +1 it's a hydroxyl. At −1 it was searched as H⁻ on metal, and separately as a hydroxyl beside two electrons that metals trap within 4.2 Å of the H, and a level takes the lower of those in each method unless it says otherwise. That second search mostly began by drawing two metals together as the O between them made way, or by making room for a lone pair on any Sn, Sb or Ge. It had no learned potential, hops or settling, so how fast its form arises is unknown, and charge 0 wasn't started from it. A formation energy has the Fermi level at the conduction edge, counts O from ½O₂ and H from ½H₂ at rest, and has Kumagai and Oba's correction for a charge's images. A level (q/q′) is the Fermi level at which those charges tie. Levels are counted from the same method's conduction edge in the perfect cell, with its atoms at rest, so a negative one is in the gap and a positive one in the band. A site that has no such form, as one that traps nothing, has no value. A random sample of defects was repeated, across some tens of amorphous oxides of In or Sn with various other cations. From each method's conduction edge, 136 levels lay on average 0.53 eV higher in r²SCAN than in the RPA with G₀W₀'s edge, and 0.38 higher in HSE06 (20 and 14% of G₀W₀'s gap). DD-PBE0's and HISS's differed from the RPA's by 2 and 4% of it (root mean squares), though their gaps are 19 and 23% wider. None of those was a one-electron level, or that of a hydroxyl's own search. Shallow forms may ionise in a larger cell. Nothing that this method gives for defects in this film has been checked against measurements. Against six measured amorphous oxides with Sn or Mg, HSE06's gaps were on average 31% too narrow, and HISS's and DD-PBE0's 12 and 15% off (root mean squares). What follows is of the same method in oxides of In, Ga and Zn alone. We found no measured thermodynamic level or formation energy of this defect in an amorphous film, so those and their trends with composition are unchecked. r²SCAN and HSE06 make H a shallow donor in crystalline ZnO, In₂O₃ and β-Ga₂O₃, as H or muonium is observed to be, while DD-PBE0 and HISS put its (+1/−1) level 0.3 eV under β-Ga₂O₃'s conduction edge. In dense amorphous InGaZnO₄ each method makes the lowest H⁺ stabler than the lowest H⁻ up to the conduction edge, in all eight cells, and in HSE06 no neutral atom was stable at any of 58 sites, as measured carriers and muons imply. A hydroxyl beside two trapped electrons, which was searched after that check, is stabler than the cell's lowest H⁺ at the edge in one of them in DD-PBE0 and HISS, and in none in r²SCAN or HSE06. With no bar set, H⁻'s filled level there (at the 50 or so sites where it stood out from the valence band) was on average 27% shallower in HSE06 than a measured state that grows with H but may be OH's, and 3 to 6% deeper in HISS and DD-PBE0. Five of hydrogen's harmonic wavenumbers in crystalline ZnO and In₂O₃ were 5.3% from measured ones in r²SCAN (root mean square, with the stretches' anharmonicity taken out), which just misses our bar of 5%. HSE06's gap of amorphous InGaZnO₄ is 21% under measured ones, and DD-PBE0's and HISS's are 8 to 9% over."], "members": [{"member": "cell 1, site 113", "r²SCAN": 1.8, "HSE06": 1.65, "DD-PBE0": 1.4, "HISS": 1.21}, {"member": "cell 1, site 146", "note": "Its trapped form is shallow in r²SCAN.", "r²SCAN": 1.32, "HSE06": 1.21, "DD-PBE0": 0.96, "HISS": 0.95, "HSE06, relaxed": 1.15}, {"member": "cell 1, site 76", "note": "Its trapped form is shallow in r²SCAN.", "r²SCAN": 0.89, "HSE06": 0.82, "DD-PBE0": 0.56, "HISS": 0.61, "HSE06, relaxed": 0.77}, {"member": "cell 2, site 129", "note": "Its trapped form is shallow in r²SCAN.", "r²SCAN": 1.38, "HSE06": 1.28, "DD-PBE0": 1.03, "HISS": 1.04, "HSE06, relaxed": 1.25}, {"member": "cell 2, site 137", "note": "Its trapped form is shallow in r²SCAN.", "r²SCAN": 1.44, "HSE06": 1.27, "DD-PBE0": 1.02, "HISS": 0.99, "HSE06, relaxed": 1.22}, {"member": "cell 2, site 144", "note": "Its trapped form is shallow in r²SCAN.", "r²SCAN": 1.59, "HSE06": 1.46, "DD-PBE0": 1.2, "HISS": 1.2, "HSE06, relaxed": 1.41}, {"member": "cell 3, site 116", "note": "Its trapped form is shallow in r²SCAN.", "r²SCAN": 1.59, "HSE06": 1.47, "DD-PBE0": 1.21, "HISS": 1.19, "HSE06, relaxed": 1.43}, {"member": "cell 3, site 67", "note": "Its trapped form is shallow in r²SCAN.", "r²SCAN": 1.4, "HSE06": 1.26, "DD-PBE0": 1.0, "HISS": 0.93}, {"member": "cell 3, site 71", "r²SCAN": 1.61, "HSE06": 1.46, "DD-PBE0": 1.21, "HISS": 1.04, "HSE06, relaxed": 1.42}, {"member": "cell 4, site 119", "note": "Its trapped form is shallow in r²SCAN.", "r²SCAN": 1.12, "HSE06": 0.88, "DD-PBE0": 0.64, "HISS": 0.45}, {"member": "cell 4, site 148", "note": "Its trapped form is shallow in r²SCAN.", "r²SCAN": 1.35, "HSE06": 1.14, "DD-PBE0": 0.88, "HISS": 0.75, "HSE06, relaxed": 1.09}, {"member": "cell 4, site 82", "note": "Its defect led to a lower form of the cell. Its trapped form is shallow in r²SCAN.", "r²SCAN": 1.45, "HSE06": 1.33, "DD-PBE0": 1.07, "HISS": 1.06, "HSE06, relaxed": 1.3}, {"member": "cell 5, site 123", "r²SCAN": 1.82, "HSE06": 1.69, "DD-PBE0": 1.44, "HISS": 1.3, "HSE06, relaxed": 1.66}, {"member": "cell 5, site 60", "r²SCAN": 1.87, "HSE06": 1.79, "DD-PBE0": 1.53, "HISS": 1.45, "HSE06, relaxed": 1.75}, {"member": "cell 5, site 92", "r²SCAN": 1.82, "HSE06": 1.75, "DD-PBE0": 1.49, "HISS": 1.4, "HSE06, relaxed": 1.71}, {"member": "cell 6, site 109", "note": "Its trapped form is shallow in r²SCAN.", "r²SCAN": 1.6, "HSE06": 1.56, "DD-PBE0": 1.29, "HISS": 1.37, "HSE06, relaxed": 1.51}, {"member": "cell 6, site 60", "note": "Its trapped form is shallow in r²SCAN.", "r²SCAN": 0.9, "HSE06": 0.78, "DD-PBE0": 0.52, "HISS": 0.49, "HSE06, relaxed": 0.7}, {"member": "cell 6, site 63", "note": "Its trapped form is shallow in r²SCAN.", "r²SCAN": 1.26, "HSE06": 1.18, "DD-PBE0": 0.91, "HISS": 0.96, "HSE06, relaxed": 1.13}], "agreement": {"margin": 0.05, "all methods": {"on_each_member's_sign": {"agree": 18, "disagree": 0}, "on_each_pair's_order": {"agree": 116, "disagree": 4, "too_close_to_tell": 33}}, "HSE06 against r²SCAN": {"on_each_member's_sign": {"agree": 18, "disagree": 0}, "on_each_pair's_order": {"agree": 129, "disagree": 0, "too_close_to_tell": 24}, "mean_difference": -0.124, "mean_absolute_difference_as_percent_of_the_mean_size": 8.5, "mean_absolute_difference_in_changes_between_members_as_percent_of_their_mean_size": 16.7}, "DD-PBE0 against r²SCAN": {"on_each_member's_sign": {"agree": 18, "disagree": 0}, "on_each_pair's_order": {"agree": 129, "disagree": 0, "too_close_to_tell": 24}, "mean_difference": -0.381, "mean_absolute_difference_as_percent_of_the_mean_size": 26.1, "mean_absolute_difference_in_changes_between_members_as_percent_of_their_mean_size": 15.1}, "HISS against r²SCAN": {"on_each_member's_sign": {"agree": 18, "disagree": 0}, "on_each_pair's_order": {"agree": 116, "disagree": 4, "too_close_to_tell": 33}, "mean_difference": -0.434, "mean_absolute_difference_as_percent_of_the_mean_size": 29.8, "mean_absolute_difference_in_changes_between_members_as_percent_of_their_mean_size": 40.5}, "HSE06, relaxed against r²SCAN": {"on_each_member's_sign": {"agree": 15, "disagree": 0}, "on_each_pair's_order": {"agree": 88, "disagree": 0, "too_close_to_tell": 17}, "mean_difference": -0.159, "mean_absolute_difference_as_percent_of_the_mean_size": 10.9, "mean_absolute_difference_in_changes_between_members_as_percent_of_their_mean_size": 15.7}}}, {"quantity": "the formation energy at charge +1, in eV", "methods_and_checks": ["Plane-wave PAW DFT, in periodic amorphous cells of 52 to 72 metal atoms that a learned potential quenched and r²SCAN relaxed. r²SCAN found the structures, and the hybrids are single points there. DD-PBE0 has 1/ε∞ of exact exchange, and HISS is a double range-separated hybrid. \"HSE06, relaxed\" is no single point, but has each structure converged again in HSE06. At each charge DFT relaxed starting structures about the site, and for a full shell that stayed there a learned potential proposed more. The lowest form at the site was taken, which needn't be the lowest in the cell. Where hops were searched, it then settled, step by step, into any lower minimum that it reaches with its electrons kept, either over less than 0.2 eV or, if that minimum is no hop away, by a way no higher than its lowest hop. Values are for the settled form unless they say otherwise. H was searched throughout one sphere, of radius 3.5 Å about an O, so its forms lie at different places. At +1 it's a hydroxyl. At −1 it was searched as H⁻ on metal, and separately as a hydroxyl beside two electrons that metals trap within 4.2 Å of the H, and a level takes the lower of those in each method unless it says otherwise. That second search mostly began by drawing two metals together as the O between them made way, or by making room for a lone pair on any Sn, Sb or Ge. It had no learned potential, hops or settling, so how fast its form arises is unknown, and charge 0 wasn't started from it. A formation energy has the Fermi level at the conduction edge, counts O from ½O₂ and H from ½H₂ at rest, and has Kumagai and Oba's correction for a charge's images. A level (q/q′) is the Fermi level at which those charges tie. Levels are counted from the same method's conduction edge in the perfect cell, with its atoms at rest, so a negative one is in the gap and a positive one in the band. A site that has no such form, as one that traps nothing, has no value. A random sample of defects was repeated, across some tens of amorphous oxides of In or Sn with various other cations. From each method's conduction edge, 136 levels lay on average 0.53 eV higher in r²SCAN than in the RPA with G₀W₀'s edge, and 0.38 higher in HSE06 (20 and 14% of G₀W₀'s gap). DD-PBE0's and HISS's differed from the RPA's by 2 and 4% of it (root mean squares), though their gaps are 19 and 23% wider. None of those was a one-electron level, or that of a hydroxyl's own search. Shallow forms may ionise in a larger cell. Nothing that this method gives for defects in this film has been checked against measurements. Against six measured amorphous oxides with Sn or Mg, HSE06's gaps were on average 31% too narrow, and HISS's and DD-PBE0's 12 and 15% off (root mean squares). What follows is of the same method in oxides of In, Ga and Zn alone. We found no measured thermodynamic level or formation energy of this defect in an amorphous film, so those and their trends with composition are unchecked. r²SCAN and HSE06 make H a shallow donor in crystalline ZnO, In₂O₃ and β-Ga₂O₃, as H or muonium is observed to be, while DD-PBE0 and HISS put its (+1/−1) level 0.3 eV under β-Ga₂O₃'s conduction edge. In dense amorphous InGaZnO₄ each method makes the lowest H⁺ stabler than the lowest H⁻ up to the conduction edge, in all eight cells, and in HSE06 no neutral atom was stable at any of 58 sites, as measured carriers and muons imply. A hydroxyl beside two trapped electrons, which was searched after that check, is stabler than the cell's lowest H⁺ at the edge in one of them in DD-PBE0 and HISS, and in none in r²SCAN or HSE06. With no bar set, H⁻'s filled level there (at the 50 or so sites where it stood out from the valence band) was on average 27% shallower in HSE06 than a measured state that grows with H but may be OH's, and 3 to 6% deeper in HISS and DD-PBE0. Five of hydrogen's harmonic wavenumbers in crystalline ZnO and In₂O₃ were 5.3% from measured ones in r²SCAN (root mean square, with the stretches' anharmonicity taken out), which just misses our bar of 5%. HSE06's gap of amorphous InGaZnO₄ is 21% under measured ones, and DD-PBE0's and HISS's are 8 to 9% over."], "members": [{"member": "cell 1, site 113", "note": "Its own metals are In3.", "r²SCAN": -1.64, "HSE06": -1.49, "DD-PBE0": -1.24, "HISS": -1.06}, {"member": "cell 1, site 146", "note": "Its own metals are In3.", "r²SCAN": -1.67, "HSE06": -1.7, "DD-PBE0": -1.42, "HISS": -1.43, "HSE06, relaxed": -1.64}, {"member": "cell 1, site 76", "note": "Its own metals are In3.", "r²SCAN": -1.47, "HSE06": -1.51, "DD-PBE0": -1.24, "HISS": -1.3, "HSE06, relaxed": -1.46}, {"member": "cell 2, site 129", "note": "Its own metals are In3.", "r²SCAN": -1.72, "HSE06": -1.57, "DD-PBE0": -1.31, "HISS": -1.19, "HSE06, relaxed": -1.59}, {"member": "cell 2, site 137", "note": "Its own metals are In3.", "r²SCAN": -1.28, "HSE06": -1.15, "DD-PBE0": -0.89, "HISS": -0.79, "HSE06, relaxed": -1.11}, {"member": "cell 2, site 144", "note": "Its own metals are In3.", "r²SCAN": -0.89, "HSE06": -0.8, "DD-PBE0": -0.53, "HISS": -0.47, "HSE06, relaxed": -0.79}, {"member": "cell 3, site 116", "note": "Its own metals are In3.", "r²SCAN": -1.44, "HSE06": -1.29, "DD-PBE0": -1.04, "HISS": -0.88, "HSE06, relaxed": -1.25}, {"member": "cell 3, site 67", "note": "Its own metals are In3.", "r²SCAN": -1.27, "HSE06": -1.04, "DD-PBE0": -0.8, "HISS": -0.53, "HSE06, relaxed": -1.0}, {"member": "cell 3, site 71", "note": "Its own metals are In3.", "r²SCAN": -1.36, "HSE06": -1.17, "DD-PBE0": -0.92, "HISS": -0.73, "HSE06, relaxed": -1.13}, {"member": "cell 4, site 119", "note": "Its own metals are In3.", "r²SCAN": -1.67, "HSE06": -1.56, "DD-PBE0": -1.31, "HISS": -1.22, "HSE06, relaxed": -1.54}, {"member": "cell 4, site 148", "note": "Its own metals are In3.", "r²SCAN": -1.58, "HSE06": -1.49, "DD-PBE0": -1.23, "HISS": -1.16, "HSE06, relaxed": -1.46}, {"member": "cell 4, site 82", "note": "Its own metals are In3. Its defect led to a lower form of the cell.", "r²SCAN": -1.7, "HSE06": -1.69, "DD-PBE0": -1.42, "HISS": -1.42, "HSE06, relaxed": -1.7}, {"member": "cell 5, site 123", "note": "Its own metals are In3.", "r²SCAN": -1.46, "HSE06": -1.31, "DD-PBE0": -1.06, "HISS": -0.89, "HSE06, relaxed": -1.28}, {"member": "cell 5, site 60", "note": "Its own metals are In3.", "r²SCAN": -1.04, "HSE06": -0.99, "DD-PBE0": -0.73, "HISS": -0.64, "HSE06, relaxed": -0.95}, {"member": "cell 5, site 92", "note": "Its own metals are In3.", "r²SCAN": -1.39, "HSE06": -1.34, "DD-PBE0": -1.08, "HISS": -1.04, "HSE06, relaxed": -1.3}, {"member": "cell 6, site 109", "note": "Its own metals are In3.", "r²SCAN": -1.39, "HSE06": -1.27, "DD-PBE0": -1.01, "HISS": -0.91, "HSE06, relaxed": -1.23}, {"member": "cell 6, site 60", "note": "Its own metals are In3.", "r²SCAN": -1.52, "HSE06": -1.43, "DD-PBE0": -1.17, "HISS": -1.08, "HSE06, relaxed": -1.37}, {"member": "cell 6, site 63", "note": "Its own metals are In3.", "r²SCAN": -1.67, "HSE06": -1.64, "DD-PBE0": -1.37, "HISS": -1.33, "HSE06, relaxed": -1.59}], "agreement": {"margin": 0.05, "all methods": {"on_each_member's_sign": {"agree": 18, "disagree": 0}, "on_each_pair's_order": {"agree": 116, "disagree": 8, "too_close_to_tell": 29}}, "HSE06 against r²SCAN": {"on_each_member's_sign": {"agree": 18, "disagree": 0}, "on_each_pair's_order": {"agree": 122, "disagree": 0, "too_close_to_tell": 31}, "mean_difference": 0.0956, "mean_absolute_difference_as_percent_of_the_mean_size": 7.1, "mean_absolute_difference_in_changes_between_members_as_percent_of_their_mean_size": 33.0}, "DD-PBE0 against r²SCAN": {"on_each_member's_sign": {"agree": 18, "disagree": 0}, "on_each_pair's_order": {"agree": 124, "disagree": 0, "too_close_to_tell": 29}, "mean_difference": 0.355, "mean_absolute_difference_as_percent_of_the_mean_size": 24.4, "mean_absolute_difference_in_changes_between_members_as_percent_of_their_mean_size": 29.2}, "HISS against r²SCAN": {"on_each_member's_sign": {"agree": 18, "disagree": 0}, "on_each_pair's_order": {"agree": 116, "disagree": 8, "too_close_to_tell": 29}, "mean_difference": 0.449, "mean_absolute_difference_as_percent_of_the_mean_size": 30.9, "mean_absolute_difference_in_changes_between_members_as_percent_of_their_mean_size": 64.5}, "HSE06, relaxed against r²SCAN": {"on_each_member's_sign": {"agree": 17, "disagree": 0}, "on_each_pair's_order": {"agree": 111, "disagree": 0, "too_close_to_tell": 25}, "mean_difference": 0.125, "mean_absolute_difference_as_percent_of_the_mean_size": 8.7, "mean_absolute_difference_in_changes_between_members_as_percent_of_their_mean_size": 32.7}}}, {"quantity": "the formation energy at charge −1, in eV", "methods_and_checks": ["Plane-wave PAW DFT, in periodic amorphous cells of 52 to 72 metal atoms that a learned potential quenched and r²SCAN relaxed. r²SCAN found the structures, and the hybrids are single points there. DD-PBE0 has 1/ε∞ of exact exchange, and HISS is a double range-separated hybrid. \"HSE06, relaxed\" is no single point, but has each structure converged again in HSE06. At each charge DFT relaxed starting structures about the site, and for a full shell that stayed there a learned potential proposed more. The lowest form at the site was taken, which needn't be the lowest in the cell. Where hops were searched, it then settled, step by step, into any lower minimum that it reaches with its electrons kept, either over less than 0.2 eV or, if that minimum is no hop away, by a way no higher than its lowest hop. Values are for the settled form unless they say otherwise. H was searched throughout one sphere, of radius 3.5 Å about an O, so its forms lie at different places. At +1 it's a hydroxyl. At −1 it was searched as H⁻ on metal, and separately as a hydroxyl beside two electrons that metals trap within 4.2 Å of the H, and a level takes the lower of those in each method unless it says otherwise. That second search mostly began by drawing two metals together as the O between them made way, or by making room for a lone pair on any Sn, Sb or Ge. It had no learned potential, hops or settling, so how fast its form arises is unknown, and charge 0 wasn't started from it. A formation energy has the Fermi level at the conduction edge, counts O from ½O₂ and H from ½H₂ at rest, and has Kumagai and Oba's correction for a charge's images. A level (q/q′) is the Fermi level at which those charges tie. Levels are counted from the same method's conduction edge in the perfect cell, with its atoms at rest, so a negative one is in the gap and a positive one in the band. A site that has no such form, as one that traps nothing, has no value. A random sample of defects was repeated, across some tens of amorphous oxides of In or Sn with various other cations. From each method's conduction edge, 136 levels lay on average 0.53 eV higher in r²SCAN than in the RPA with G₀W₀'s edge, and 0.38 higher in HSE06 (20 and 14% of G₀W₀'s gap). DD-PBE0's and HISS's differed from the RPA's by 2 and 4% of it (root mean squares), though their gaps are 19 and 23% wider. None of those was a one-electron level, or that of a hydroxyl's own search. Shallow forms may ionise in a larger cell. Nothing that this method gives for defects in this film has been checked against measurements. Against six measured amorphous oxides with Sn or Mg, HSE06's gaps were on average 31% too narrow, and HISS's and DD-PBE0's 12 and 15% off (root mean squares). What follows is of the same method in oxides of In, Ga and Zn alone. We found no measured thermodynamic level or formation energy of this defect in an amorphous film, so those and their trends with composition are unchecked. r²SCAN and HSE06 make H a shallow donor in crystalline ZnO, In₂O₃ and β-Ga₂O₃, as H or muonium is observed to be, while DD-PBE0 and HISS put its (+1/−1) level 0.3 eV under β-Ga₂O₃'s conduction edge. In dense amorphous InGaZnO₄ each method makes the lowest H⁺ stabler than the lowest H⁻ up to the conduction edge, in all eight cells, and in HSE06 no neutral atom was stable at any of 58 sites, as measured carriers and muons imply. A hydroxyl beside two trapped electrons, which was searched after that check, is stabler than the cell's lowest H⁺ at the edge in one of them in DD-PBE0 and HISS, and in none in r²SCAN or HSE06. With no bar set, H⁻'s filled level there (at the 50 or so sites where it stood out from the valence band) was on average 27% shallower in HSE06 than a measured state that grows with H but may be OH's, and 3 to 6% deeper in HISS and DD-PBE0. Five of hydrogen's harmonic wavenumbers in crystalline ZnO and In₂O₃ were 5.3% from measured ones in r²SCAN (root mean square, with the stretches' anharmonicity taken out), which just misses our bar of 5%. HSE06's gap of amorphous InGaZnO₄ is 21% under measured ones, and DD-PBE0's and HISS's are 8 to 9% over."], "members": [{"member": "cell 1, site 113", "r²SCAN": 1.95, "HSE06": 1.81, "DD-PBE0": 1.55, "HISS": 1.36, "HSE06, relaxed": 1.73}, {"member": "cell 1, site 146", "note": "Its trapped form is shallow in r²SCAN.", "r²SCAN": 0.86, "HSE06": 0.64, "DD-PBE0": 0.41, "HISS": 0.41, "HSE06, relaxed": 0.58}, {"member": "cell 1, site 76", "note": "Its trapped form is shallow in r²SCAN.", "r²SCAN": 0.31, "HSE06": 0.14, "DD-PBE0": -0.12, "HISS": -0.08, "HSE06, relaxed": 0.08}, {"member": "cell 2, site 129", "note": "Its trapped form is shallow in r²SCAN.", "r²SCAN": 1.05, "HSE06": 1.0, "DD-PBE0": 0.75, "HISS": 0.88, "HSE06, relaxed": 0.92}, {"member": "cell 2, site 137", "note": "Its trapped form is shallow in r²SCAN.", "r²SCAN": 1.6, "HSE06": 1.4, "DD-PBE0": 1.16, "HISS": 1.19, "HSE06, relaxed": 1.34}, {"member": "cell 2, site 144", "note": "Its trapped form is shallow in r²SCAN.", "r²SCAN": 1.34, "HSE06": 1.18, "DD-PBE0": 0.93, "HISS": 0.99, "HSE06, relaxed": 1.11}, {"member": "cell 3, site 116", "note": "Its trapped form is shallow in r²SCAN.", "r²SCAN": 1.74, "HSE06": 1.65, "DD-PBE0": 1.38, "HISS": 1.5, "HSE06, relaxed": 1.6}, {"member": "cell 3, site 67", "note": "Its trapped form is shallow in r²SCAN.", "r²SCAN": 1.52, "HSE06": 1.47, "DD-PBE0": 1.21, "HISS": 1.34}, {"member": "cell 3, site 71", "r²SCAN": 1.86, "HSE06": 1.75, "DD-PBE0": 1.49, "HISS": 1.35, "HSE06, relaxed": 1.72}, {"member": "cell 4, site 119", "note": "Its trapped form is shallow in r²SCAN.", "r²SCAN": 0.58, "HSE06": 0.19, "DD-PBE0": -0.04, "HISS": -0.31}, {"member": "cell 4, site 148", "note": "Its trapped form is shallow in r²SCAN.", "r²SCAN": 1.13, "HSE06": 0.78, "DD-PBE0": 0.54, "HISS": 0.33, "HSE06, relaxed": 0.71}, {"member": "cell 4, site 82", "note": "Its defect led to a lower form of the cell. Its trapped form is shallow in r²SCAN.", "r²SCAN": 1.21, "HSE06": 0.97, "DD-PBE0": 0.72, "HISS": 0.69, "HSE06, relaxed": 0.9}, {"member": "cell 5, site 123", "r²SCAN": 2.44, "HSE06": 2.36, "DD-PBE0": 2.1, "HISS": 2.03, "HSE06, relaxed": 2.33}, {"member": "cell 5, site 60", "r²SCAN": 2.34, "HSE06": 2.25, "DD-PBE0": 1.98, "HISS": 1.87, "HSE06, relaxed": 2.2}, {"member": "cell 5, site 92", "r²SCAN": 2.25, "HSE06": 2.16, "DD-PBE0": 1.9, "HISS": 1.77, "HSE06, relaxed": 2.13}, {"member": "cell 6, site 109", "note": "Its trapped form is shallow in r²SCAN.", "r²SCAN": 1.8, "HSE06": 1.84, "DD-PBE0": 1.56, "HISS": 1.83, "HSE06, relaxed": 1.79}, {"member": "cell 6, site 60", "note": "Its trapped form is shallow in r²SCAN.", "r²SCAN": 0.28, "HSE06": 0.13, "DD-PBE0": -0.13, "HISS": -0.11, "HSE06, relaxed": 0.03}, {"member": "cell 6, site 63", "note": "Its trapped form is shallow in r²SCAN.", "r²SCAN": 0.84, "HSE06": 0.72, "DD-PBE0": 0.45, "HISS": 0.59, "HSE06, relaxed": 0.67}], "agreement": {"margin": 0.05, "all methods": {"on_each_member's_sign": {"agree": 15, "disagree": 3}, "on_each_pair's_order": {"agree": 135, "disagree": 12, "too_close_to_tell": 6}}, "HSE06 against r²SCAN": {"on_each_member's_sign": {"agree": 18, "disagree": 0}, "on_each_pair's_order": {"agree": 145, "disagree": 3, "too_close_to_tell": 5}, "mean_difference": -0.148, "mean_absolute_difference_as_percent_of_the_mean_size": 10.9, "mean_absolute_difference_in_changes_between_members_as_percent_of_their_mean_size": 14.9}, "DD-PBE0 against r²SCAN": {"on_each_member's_sign": {"agree": 15, "disagree": 2, "too_close_to_tell": 1}, "on_each_pair's_order": {"agree": 146, "disagree": 2, "too_close_to_tell": 5}, "mean_difference": -0.403, "mean_absolute_difference_as_percent_of_the_mean_size": 28.9, "mean_absolute_difference_in_changes_between_members_as_percent_of_their_mean_size": 13.4}, "HISS against r²SCAN": {"on_each_member's_sign": {"agree": 15, "disagree": 3}, "on_each_pair's_order": {"agree": 135, "disagree": 12, "too_close_to_tell": 6}, "mean_difference": -0.415, "mean_absolute_difference_as_percent_of_the_mean_size": 30.0, "mean_absolute_difference_in_changes_between_members_as_percent_of_their_mean_size": 31.2}, "HSE06, relaxed against r²SCAN": {"on_each_member's_sign": {"agree": 15, "disagree": 0, "too_close_to_tell": 1}, "on_each_pair's_order": {"agree": 112, "disagree": 3, "too_close_to_tell": 5}, "mean_difference": -0.197, "mean_absolute_difference_as_percent_of_the_mean_size": 13.7, "mean_absolute_difference_in_changes_between_members_as_percent_of_their_mean_size": 13.9}}}, {"quantity": "the level (+1/−1) from the conduction edge with H⁻ alone at −1, in eV", "methods_and_checks": ["Plane-wave PAW DFT, in periodic amorphous cells of 52 to 72 metal atoms that a learned potential quenched and r²SCAN relaxed. r²SCAN found the structures, and the hybrids are single points there. DD-PBE0 has 1/ε∞ of exact exchange, and HISS is a double range-separated hybrid. \"HSE06, relaxed\" is no single point, but has each structure converged again in HSE06. At each charge DFT relaxed starting structures about the site, and for a full shell that stayed there a learned potential proposed more. The lowest form at the site was taken, which needn't be the lowest in the cell. Where hops were searched, it then settled, step by step, into any lower minimum that it reaches with its electrons kept, either over less than 0.2 eV or, if that minimum is no hop away, by a way no higher than its lowest hop. Values are for the settled form unless they say otherwise. H was searched throughout one sphere, of radius 3.5 Å about an O, so its forms lie at different places. At +1 it's a hydroxyl. At −1 it was searched as H⁻ on metal, and separately as a hydroxyl beside two electrons that metals trap within 4.2 Å of the H, and a level takes the lower of those in each method unless it says otherwise. That second search mostly began by drawing two metals together as the O between them made way, or by making room for a lone pair on any Sn, Sb or Ge. It had no learned potential, hops or settling, so how fast its form arises is unknown, and charge 0 wasn't started from it. A formation energy has the Fermi level at the conduction edge, counts O from ½O₂ and H from ½H₂ at rest, and has Kumagai and Oba's correction for a charge's images. A level (q/q′) is the Fermi level at which those charges tie. Levels are counted from the same method's conduction edge in the perfect cell, with its atoms at rest, so a negative one is in the gap and a positive one in the band. A site that has no such form, as one that traps nothing, has no value. A random sample of defects was repeated, across some tens of amorphous oxides of In or Sn with various other cations. From each method's conduction edge, 136 levels lay on average 0.53 eV higher in r²SCAN than in the RPA with G₀W₀'s edge, and 0.38 higher in HSE06 (20 and 14% of G₀W₀'s gap). DD-PBE0's and HISS's differed from the RPA's by 2 and 4% of it (root mean squares), though their gaps are 19 and 23% wider. None of those was a one-electron level, or that of a hydroxyl's own search. Shallow forms may ionise in a larger cell. Nothing that this method gives for defects in this film has been checked against measurements. Against six measured amorphous oxides with Sn or Mg, HSE06's gaps were on average 31% too narrow, and HISS's and DD-PBE0's 12 and 15% off (root mean squares). What follows is of the same method in oxides of In, Ga and Zn alone. We found no measured thermodynamic level or formation energy of this defect in an amorphous film, so those and their trends with composition are unchecked. r²SCAN and HSE06 make H a shallow donor in crystalline ZnO, In₂O₃ and β-Ga₂O₃, as H or muonium is observed to be, while DD-PBE0 and HISS put its (+1/−1) level 0.3 eV under β-Ga₂O₃'s conduction edge. In dense amorphous InGaZnO₄ each method makes the lowest H⁺ stabler than the lowest H⁻ up to the conduction edge, in all eight cells, and in HSE06 no neutral atom was stable at any of 58 sites, as measured carriers and muons imply. A hydroxyl beside two trapped electrons, which was searched after that check, is stabler than the cell's lowest H⁺ at the edge in one of them in DD-PBE0 and HISS, and in none in r²SCAN or HSE06. With no bar set, H⁻'s filled level there (at the 50 or so sites where it stood out from the valence band) was on average 27% shallower in HSE06 than a measured state that grows with H but may be OH's, and 3 to 6% deeper in HISS and DD-PBE0. Five of hydrogen's harmonic wavenumbers in crystalline ZnO and In₂O₃ were 5.3% from measured ones in r²SCAN (root mean square, with the stretches' anharmonicity taken out), which just misses our bar of 5%. HSE06's gap of amorphous InGaZnO₄ is 21% under measured ones, and DD-PBE0's and HISS's are 8 to 9% over."], "members": [{"member": "cell 1, site 113", "r²SCAN": 1.8, "HSE06": 1.65, "DD-PBE0": 1.4, "HISS": 1.21}, {"member": "cell 1, site 146", "r²SCAN": 1.85, "HSE06": 1.83, "DD-PBE0": 1.57, "HISS": 1.52, "HSE06, relaxed": 1.79}, {"member": "cell 1, site 76", "r²SCAN": 1.45, "HSE06": 1.39, "DD-PBE0": 1.13, "HISS": 1.03, "HSE06, relaxed": 1.35}, {"member": "cell 2, site 129", "r²SCAN": 1.66, "HSE06": 1.48, "DD-PBE0": 1.23, "HISS": 1.04, "HSE06, relaxed": 1.47}, {"member": "cell 2, site 137", "r²SCAN": 1.49, "HSE06": 1.38, "DD-PBE0": 1.12, "HISS": 1.03, "HSE06, relaxed": 1.35}, {"member": "cell 2, site 144", "r²SCAN": 1.44, "HSE06": 1.31, "DD-PBE0": 1.04, "HISS": 0.92, "HSE06, relaxed": 1.28}, {"member": "cell 3, site 116", "r²SCAN": 1.67, "HSE06": 1.61, "DD-PBE0": 1.35, "HISS": 1.3, "HSE06, relaxed": 1.57}, {"member": "cell 3, site 67", "r²SCAN": 1.58, "HSE06": 1.46, "DD-PBE0": 1.21, "HISS": 1.05, "HSE06, relaxed": 1.42}, {"member": "cell 3, site 71", "r²SCAN": 1.61, "HSE06": 1.46, "DD-PBE0": 1.21, "HISS": 1.04, "HSE06, relaxed": 1.42}, {"member": "cell 4, site 119", "r²SCAN": 1.86, "HSE06": 1.65, "DD-PBE0": 1.4, "HISS": 1.16, "HSE06, relaxed": 1.6}, {"member": "cell 4, site 148", "r²SCAN": 1.75, "HSE06": 1.67, "DD-PBE0": 1.41, "HISS": 1.33, "HSE06, relaxed": 1.65}, {"member": "cell 4, site 82", "note": "Its defect led to a lower form of the cell.", "r²SCAN": 1.57, "HSE06": 1.53, "DD-PBE0": 1.26, "HISS": 1.21, "HSE06, relaxed": 1.52}, {"member": "cell 5, site 123", "r²SCAN": 1.95, "HSE06": 1.84, "DD-PBE0": 1.58, "HISS": 1.46, "HSE06, relaxed": 1.8}, {"member": "cell 5, site 60", "r²SCAN": 1.69, "HSE06": 1.62, "DD-PBE0": 1.36, "HISS": 1.25, "HSE06, relaxed": 1.58}, {"member": "cell 5, site 92", "r²SCAN": 1.82, "HSE06": 1.75, "DD-PBE0": 1.49, "HISS": 1.4, "HSE06, relaxed": 1.71}, {"member": "cell 6, site 109", "r²SCAN": 1.87, "HSE06": 1.77, "DD-PBE0": 1.51, "HISS": 1.41, "HSE06, relaxed": 1.72}, {"member": "cell 6, site 60", "r²SCAN": 1.31, "HSE06": 1.19, "DD-PBE0": 0.93, "HISS": 0.74, "HSE06, relaxed": 1.13}, {"member": "cell 6, site 63", "r²SCAN": 1.7, "HSE06": 1.7, "DD-PBE0": 1.43, "HISS": 1.41}], "agreement": {"margin": 0.05, "all methods": {"on_each_member's_sign": {"agree": 18, "disagree": 0}, "on_each_pair's_order": {"agree": 103, "disagree": 8, "too_close_to_tell": 42}}, "HSE06 against r²SCAN": {"on_each_member's_sign": {"agree": 18, "disagree": 0}, "on_each_pair's_order": {"agree": 117, "disagree": 0, "too_close_to_tell": 36}, "mean_difference": -0.0989, "mean_absolute_difference_as_percent_of_the_mean_size": 5.9, "mean_absolute_difference_in_changes_between_members_as_percent_of_their_mean_size": 31.1}, "DD-PBE0 against r²SCAN": {"on_each_member's_sign": {"agree": 18, "disagree": 0}, "on_each_pair's_order": {"agree": 118, "disagree": 0, "too_close_to_tell": 35}, "mean_difference": -0.358, "mean_absolute_difference_as_percent_of_the_mean_size": 21.4, "mean_absolute_difference_in_changes_between_members_as_percent_of_their_mean_size": 28.5}, "HISS against r²SCAN": {"on_each_member's_sign": {"agree": 18, "disagree": 0}, "on_each_pair's_order": {"agree": 105, "disagree": 8, "too_close_to_tell": 40}, "mean_difference": -0.476, "mean_absolute_difference_as_percent_of_the_mean_size": 28.5, "mean_absolute_difference_in_changes_between_members_as_percent_of_their_mean_size": 61.7}, "HSE06, relaxed against r²SCAN": {"on_each_member's_sign": {"agree": 16, "disagree": 0}, "on_each_pair's_order": {"agree": 97, "disagree": 0, "too_close_to_tell": 23}, "mean_difference": -0.138, "mean_absolute_difference_as_percent_of_the_mean_size": 8.3, "mean_absolute_difference_in_changes_between_members_as_percent_of_their_mean_size": 28.5}}}, {"quantity": "the formation energy at charge −1 with H⁻ alone, in eV", "methods_and_checks": ["Plane-wave PAW DFT, in periodic amorphous cells of 52 to 72 metal atoms that a learned potential quenched and r²SCAN relaxed. r²SCAN found the structures, and the hybrids are single points there. DD-PBE0 has 1/ε∞ of exact exchange, and HISS is a double range-separated hybrid. \"HSE06, relaxed\" is no single point, but has each structure converged again in HSE06. At each charge DFT relaxed starting structures about the site, and for a full shell that stayed there a learned potential proposed more. The lowest form at the site was taken, which needn't be the lowest in the cell. Where hops were searched, it then settled, step by step, into any lower minimum that it reaches with its electrons kept, either over less than 0.2 eV or, if that minimum is no hop away, by a way no higher than its lowest hop. Values are for the settled form unless they say otherwise. H was searched throughout one sphere, of radius 3.5 Å about an O, so its forms lie at different places. At +1 it's a hydroxyl. At −1 it was searched as H⁻ on metal, and separately as a hydroxyl beside two electrons that metals trap within 4.2 Å of the H, and a level takes the lower of those in each method unless it says otherwise. That second search mostly began by drawing two metals together as the O between them made way, or by making room for a lone pair on any Sn, Sb or Ge. It had no learned potential, hops or settling, so how fast its form arises is unknown, and charge 0 wasn't started from it. A formation energy has the Fermi level at the conduction edge, counts O from ½O₂ and H from ½H₂ at rest, and has Kumagai and Oba's correction for a charge's images. A level (q/q′) is the Fermi level at which those charges tie. Levels are counted from the same method's conduction edge in the perfect cell, with its atoms at rest, so a negative one is in the gap and a positive one in the band. A site that has no such form, as one that traps nothing, has no value. A random sample of defects was repeated, across some tens of amorphous oxides of In or Sn with various other cations. From each method's conduction edge, 136 levels lay on average 0.53 eV higher in r²SCAN than in the RPA with G₀W₀'s edge, and 0.38 higher in HSE06 (20 and 14% of G₀W₀'s gap). DD-PBE0's and HISS's differed from the RPA's by 2 and 4% of it (root mean squares), though their gaps are 19 and 23% wider. None of those was a one-electron level, or that of a hydroxyl's own search. Shallow forms may ionise in a larger cell. Nothing that this method gives for defects in this film has been checked against measurements. Against six measured amorphous oxides with Sn or Mg, HSE06's gaps were on average 31% too narrow, and HISS's and DD-PBE0's 12 and 15% off (root mean squares). What follows is of the same method in oxides of In, Ga and Zn alone. We found no measured thermodynamic level or formation energy of this defect in an amorphous film, so those and their trends with composition are unchecked. r²SCAN and HSE06 make H a shallow donor in crystalline ZnO, In₂O₃ and β-Ga₂O₃, as H or muonium is observed to be, while DD-PBE0 and HISS put its (+1/−1) level 0.3 eV under β-Ga₂O₃'s conduction edge. In dense amorphous InGaZnO₄ each method makes the lowest H⁺ stabler than the lowest H⁻ up to the conduction edge, in all eight cells, and in HSE06 no neutral atom was stable at any of 58 sites, as measured carriers and muons imply. A hydroxyl beside two trapped electrons, which was searched after that check, is stabler than the cell's lowest H⁺ at the edge in one of them in DD-PBE0 and HISS, and in none in r²SCAN or HSE06. With no bar set, H⁻'s filled level there (at the 50 or so sites where it stood out from the valence band) was on average 27% shallower in HSE06 than a measured state that grows with H but may be OH's, and 3 to 6% deeper in HISS and DD-PBE0. Five of hydrogen's harmonic wavenumbers in crystalline ZnO and In₂O₃ were 5.3% from measured ones in r²SCAN (root mean square, with the stretches' anharmonicity taken out), which just misses our bar of 5%. HSE06's gap of amorphous InGaZnO₄ is 21% under measured ones, and DD-PBE0's and HISS's are 8 to 9% over."], "members": [{"member": "cell 1, site 113", "note": "Its own metals are In2.", "r²SCAN": 1.95, "HSE06": 1.81, "DD-PBE0": 1.55, "HISS": 1.36, "HSE06, relaxed": 1.75}, {"member": "cell 1, site 146", "note": "Its own metals are In2.", "r²SCAN": 2.04, "HSE06": 1.97, "DD-PBE0": 1.71, "HISS": 1.61, "HSE06, relaxed": 1.94}, {"member": "cell 1, site 76", "note": "Its own metals are In3.", "r²SCAN": 1.44, "HSE06": 1.27, "DD-PBE0": 1.02, "HISS": 0.76, "HSE06, relaxed": 1.24}, {"member": "cell 2, site 129", "note": "Its own metals are In.", "r²SCAN": 1.6, "HSE06": 1.4, "DD-PBE0": 1.15, "HISS": 0.88, "HSE06, relaxed": 1.36}, {"member": "cell 2, site 137", "note": "Its own metals are In2.", "r²SCAN": 1.71, "HSE06": 1.62, "DD-PBE0": 1.36, "HISS": 1.27, "HSE06, relaxed": 1.59}, {"member": "cell 2, site 144", "note": "Its own metals are In2.", "r²SCAN": 1.98, "HSE06": 1.82, "DD-PBE0": 1.56, "HISS": 1.38, "HSE06, relaxed": 1.76}, {"member": "cell 3, site 116", "note": "Its own metals are In2.", "r²SCAN": 1.9, "HSE06": 1.94, "DD-PBE0": 1.66, "HISS": 1.72, "HSE06, relaxed": 1.9}, {"member": "cell 3, site 67", "note": "Its own metals are In3.", "r²SCAN": 1.89, "HSE06": 1.88, "DD-PBE0": 1.61, "HISS": 1.58, "HSE06, relaxed": 1.84}, {"member": "cell 3, site 71", "note": "Its own metals are In2.", "r²SCAN": 1.86, "HSE06": 1.75, "DD-PBE0": 1.49, "HISS": 1.35, "HSE06, relaxed": 1.72}, {"member": "cell 4, site 119", "note": "Its own metals are In2.", "r²SCAN": 2.05, "HSE06": 1.73, "DD-PBE0": 1.49, "HISS": 1.1, "HSE06, relaxed": 1.66}, {"member": "cell 4, site 148", "note": "Its own metals are In.", "r²SCAN": 1.93, "HSE06": 1.86, "DD-PBE0": 1.6, "HISS": 1.49, "HSE06, relaxed": 1.83}, {"member": "cell 4, site 82", "note": "Its own metals are In2. Its defect led to a lower form of the cell.", "r²SCAN": 1.44, "HSE06": 1.37, "DD-PBE0": 1.11, "HISS": 1.01, "HSE06, relaxed": 1.35}, {"member": "cell 5, site 123", "note": "Its own metals are In2.", "r²SCAN": 2.44, "HSE06": 2.36, "DD-PBE0": 2.1, "HISS": 2.03, "HSE06, relaxed": 2.33}, {"member": "cell 5, site 60", "note": "Its own metals are In2.", "r²SCAN": 2.34, "HSE06": 2.25, "DD-PBE0": 1.98, "HISS": 1.87, "HSE06, relaxed": 2.2}, {"member": "cell 5, site 92", "note": "Its own metals are In2.", "r²SCAN": 2.25, "HSE06": 2.16, "DD-PBE0": 1.9, "HISS": 1.77, "HSE06, relaxed": 2.13}, {"member": "cell 6, site 109", "note": "Its own metals are In2.", "r²SCAN": 2.35, "HSE06": 2.27, "DD-PBE0": 2.0, "HISS": 1.9, "HSE06, relaxed": 2.22}, {"member": "cell 6, site 60", "note": "Its own metals are In2.", "r²SCAN": 1.1, "HSE06": 0.94, "DD-PBE0": 0.69, "HISS": 0.4, "HSE06, relaxed": 0.9}, {"member": "cell 6, site 63", "note": "Its own metals are In3.", "r²SCAN": 1.72, "HSE06": 1.75, "DD-PBE0": 1.48, "HISS": 1.49}], "agreement": {"margin": 0.05, "all methods": {"on_each_member's_sign": {"agree": 18, "disagree": 0}, "on_each_pair's_order": {"agree": 119, "disagree": 16, "too_close_to_tell": 18}}, "HSE06 against r²SCAN": {"on_each_member's_sign": {"agree": 18, "disagree": 0}, "on_each_pair's_order": {"agree": 127, "disagree": 8, "too_close_to_tell": 18}, "mean_difference": -0.102, "mean_absolute_difference_as_percent_of_the_mean_size": 5.8, "mean_absolute_difference_in_changes_between_members_as_percent_of_their_mean_size": 23.0}, "DD-PBE0 against r²SCAN": {"on_each_member's_sign": {"agree": 18, "disagree": 0}, "on_each_pair's_order": {"agree": 127, "disagree": 7, "too_close_to_tell": 19}, "mean_difference": -0.363, "mean_absolute_difference_as_percent_of_the_mean_size": 19.2, "mean_absolute_difference_in_changes_between_members_as_percent_of_their_mean_size": 20.8}, "HISS against r²SCAN": {"on_each_member's_sign": {"agree": 18, "disagree": 0}, "on_each_pair's_order": {"agree": 119, "disagree": 16, "too_close_to_tell": 18}, "mean_difference": -0.501, "mean_absolute_difference_as_percent_of_the_mean_size": 26.5, "mean_absolute_difference_in_changes_between_members_as_percent_of_their_mean_size": 51.5}, "HSE06, relaxed against r²SCAN": {"on_each_member's_sign": {"agree": 17, "disagree": 0}, "on_each_pair's_order": {"agree": 111, "disagree": 9, "too_close_to_tell": 16}, "mean_difference": -0.15, "mean_absolute_difference_as_percent_of_the_mean_size": 7.9, "mean_absolute_difference_in_changes_between_members_as_percent_of_their_mean_size": 23.2}}}, {"quantity": "the energy at charge −1 of the hydroxyl beside trapped electrons, over H⁻'s, in eV", "methods_and_checks": ["Plane-wave PAW DFT, in periodic amorphous cells of 52 to 72 metal atoms that a learned potential quenched and r²SCAN relaxed. r²SCAN found the structures, and the hybrids are single points there. DD-PBE0 has 1/ε∞ of exact exchange, and HISS is a double range-separated hybrid. \"HSE06, relaxed\" is no single point, but has each structure converged again in HSE06. At each charge DFT relaxed starting structures about the site, and for a full shell that stayed there a learned potential proposed more. The lowest form at the site was taken, which needn't be the lowest in the cell. Where hops were searched, it then settled, step by step, into any lower minimum that it reaches with its electrons kept, either over less than 0.2 eV or, if that minimum is no hop away, by a way no higher than its lowest hop. Values are for the settled form unless they say otherwise. H was searched throughout one sphere, of radius 3.5 Å about an O, so its forms lie at different places. At +1 it's a hydroxyl. At −1 it was searched as H⁻ on metal, and separately as a hydroxyl beside two electrons that metals trap within 4.2 Å of the H, and a level takes the lower of those in each method unless it says otherwise. That second search mostly began by drawing two metals together as the O between them made way, or by making room for a lone pair on any Sn, Sb or Ge. It had no learned potential, hops or settling, so how fast its form arises is unknown, and charge 0 wasn't started from it. A formation energy has the Fermi level at the conduction edge, counts O from ½O₂ and H from ½H₂ at rest, and has Kumagai and Oba's correction for a charge's images. A level (q/q′) is the Fermi level at which those charges tie. Levels are counted from the same method's conduction edge in the perfect cell, with its atoms at rest, so a negative one is in the gap and a positive one in the band. A site that has no such form, as one that traps nothing, has no value. A random sample of defects was repeated, across some tens of amorphous oxides of In or Sn with various other cations. From each method's conduction edge, 136 levels lay on average 0.53 eV higher in r²SCAN than in the RPA with G₀W₀'s edge, and 0.38 higher in HSE06 (20 and 14% of G₀W₀'s gap). DD-PBE0's and HISS's differed from the RPA's by 2 and 4% of it (root mean squares), though their gaps are 19 and 23% wider. None of those was a one-electron level, or that of a hydroxyl's own search. Shallow forms may ionise in a larger cell. Nothing that this method gives for defects in this film has been checked against measurements. Against six measured amorphous oxides with Sn or Mg, HSE06's gaps were on average 31% too narrow, and HISS's and DD-PBE0's 12 and 15% off (root mean squares). What follows is of the same method in oxides of In, Ga and Zn alone. We found no measured thermodynamic level or formation energy of this defect in an amorphous film, so those and their trends with composition are unchecked. r²SCAN and HSE06 make H a shallow donor in crystalline ZnO, In₂O₃ and β-Ga₂O₃, as H or muonium is observed to be, while DD-PBE0 and HISS put its (+1/−1) level 0.3 eV under β-Ga₂O₃'s conduction edge. In dense amorphous InGaZnO₄ each method makes the lowest H⁺ stabler than the lowest H⁻ up to the conduction edge, in all eight cells, and in HSE06 no neutral atom was stable at any of 58 sites, as measured carriers and muons imply. A hydroxyl beside two trapped electrons, which was searched after that check, is stabler than the cell's lowest H⁺ at the edge in one of them in DD-PBE0 and HISS, and in none in r²SCAN or HSE06. With no bar set, H⁻'s filled level there (at the 50 or so sites where it stood out from the valence band) was on average 27% shallower in HSE06 than a measured state that grows with H but may be OH's, and 3 to 6% deeper in HISS and DD-PBE0. Five of hydrogen's harmonic wavenumbers in crystalline ZnO and In₂O₃ were 5.3% from measured ones in r²SCAN (root mean square, with the stretches' anharmonicity taken out), which just misses our bar of 5%. HSE06's gap of amorphous InGaZnO₄ is 21% under measured ones, and DD-PBE0's and HISS's are 8 to 9% over."], "members": [{"member": "cell 1, site 113", "note": "Its trapped form is shallow in r²SCAN.", "r²SCAN": 0.1, "HSE06": 0.01, "DD-PBE0": 0.01, "HISS": 0.16, "HSE06, relaxed": -0.03}, {"member": "cell 1, site 146", "note": "Its trapped form is shallow in r²SCAN.", "r²SCAN": -1.18, "HSE06": -1.33, "DD-PBE0": -1.3, "HISS": -1.2, "HSE06, relaxed": -1.35}, {"member": "cell 1, site 76", "note": "Its trapped form is shallow in r²SCAN.", "r²SCAN": -1.13, "HSE06": -1.14, "DD-PBE0": -1.14, "HISS": -0.84, "HSE06, relaxed": -1.16}, {"member": "cell 2, site 129", "note": "Its trapped form is shallow in r²SCAN.", "r²SCAN": -0.55, "HSE06": -0.4, "DD-PBE0": -0.4, "HISS": 0.01, "HSE06, relaxed": -0.45}, {"member": "cell 2, site 137", "note": "Its trapped form is shallow in r²SCAN.", "r²SCAN": -0.11, "HSE06": -0.22, "DD-PBE0": -0.2, "HISS": -0.07, "HSE06, relaxed": -0.25}, {"member": "cell 2, site 144", "note": "Its trapped form is shallow in r²SCAN.", "r²SCAN": -0.64, "HSE06": -0.64, "DD-PBE0": -0.63, "HISS": -0.39, "HSE06, relaxed": -0.65}, {"member": "cell 3, site 116", "note": "Its trapped form is shallow in r²SCAN.", "r²SCAN": -0.16, "HSE06": -0.29, "DD-PBE0": -0.28, "HISS": -0.22, "HSE06, relaxed": -0.3}, {"member": "cell 3, site 67", "note": "Its trapped form is shallow in r²SCAN.", "r²SCAN": -0.36, "HSE06": -0.41, "DD-PBE0": -0.41, "HISS": -0.24}, {"member": "cell 3, site 71", "note": "Its trapped form is shallow in r²SCAN.", "r²SCAN": 0.58, "HSE06": 0.47, "DD-PBE0": 0.48, "HISS": 0.61, "HSE06, relaxed": 0.46}, {"member": "cell 4, site 119", "note": "Its trapped form is shallow in r²SCAN.", "r²SCAN": -1.48, "HSE06": -1.54, "DD-PBE0": -1.52, "HISS": -1.41}, {"member": "cell 4, site 148", "note": "Its trapped form is shallow in r²SCAN.", "r²SCAN": -0.8, "HSE06": -1.08, "DD-PBE0": -1.06, "HISS": -1.16, "HSE06, relaxed": -1.12}, {"member": "cell 4, site 82", "note": "Its defect led to a lower form of the cell. Its trapped form is shallow in r²SCAN.", "r²SCAN": -0.23, "HSE06": -0.4, "DD-PBE0": -0.39, "HISS": -0.31, "HSE06, relaxed": -0.45}, {"member": "cell 5, site 123", "note": "Its trapped form is shallow in r²SCAN.", "r²SCAN": 0.2, "HSE06": 0.07, "DD-PBE0": 0.07, "HISS": 0.19, "HSE06, relaxed": 0.06}, {"member": "cell 5, site 60", "note": "Its trapped form is shallow in r²SCAN.", "r²SCAN": 0.65, "HSE06": 0.49, "DD-PBE0": 0.5, "HISS": 0.62, "HSE06, relaxed": 0.5}, {"member": "cell 5, site 92", "r²SCAN": 0.68, "HSE06": 0.46, "DD-PBE0": 0.47, "HISS": 0.46, "HSE06, relaxed": 0.45}, {"member": "cell 6, site 109", "note": "Its trapped form is shallow in r²SCAN.", "r²SCAN": -0.55, "HSE06": -0.43, "DD-PBE0": -0.44, "HISS": -0.07, "HSE06, relaxed": -0.43}, {"member": "cell 6, site 60", "note": "Its trapped form is shallow in r²SCAN.", "r²SCAN": -0.82, "HSE06": -0.82, "DD-PBE0": -0.81, "HISS": -0.51, "HSE06, relaxed": -0.87}, {"member": "cell 6, site 63", "note": "Its trapped form is shallow in r²SCAN.", "r²SCAN": -0.88, "HSE06": -1.03, "DD-PBE0": -1.03, "HISS": -0.9}], "agreement": {"margin": 0.05, "all methods": {"on_each_member's_sign": {"agree": 16, "disagree": 0, "too_close_to_tell": 2}, "on_each_pair's_order": {"agree": 131, "disagree": 12, "too_close_to_tell": 10}}, "HSE06 against r²SCAN": {"on_each_member's_sign": {"agree": 17, "disagree": 0, "too_close_to_tell": 1}, "on_each_pair's_order": {"agree": 140, "disagree": 0, "too_close_to_tell": 13}, "mean_difference": -0.0861, "mean_absolute_difference_as_percent_of_the_mean_size": 18.8, "mean_absolute_difference_in_changes_between_members_as_percent_of_their_mean_size": 16.4}, "DD-PBE0 against r²SCAN": {"on_each_member's_sign": {"agree": 17, "disagree": 0, "too_close_to_tell": 1}, "on_each_pair's_order": {"agree": 140, "disagree": 0, "too_close_to_tell": 13}, "mean_difference": -0.0778, "mean_absolute_difference_as_percent_of_the_mean_size": 17.7, "mean_absolute_difference_in_changes_between_members_as_percent_of_their_mean_size": 15.7}, "HISS against r²SCAN": {"on_each_member's_sign": {"agree": 17, "disagree": 0, "too_close_to_tell": 1}, "on_each_pair's_order": {"agree": 131, "disagree": 12, "too_close_to_tell": 10}, "mean_difference": 0.0783, "mean_absolute_difference_as_percent_of_the_mean_size": 27.1, "mean_absolute_difference_in_changes_between_members_as_percent_of_their_mean_size": 34.1}, "HSE06, relaxed against r²SCAN": {"on_each_member's_sign": {"agree": 14, "disagree": 0, "too_close_to_tell": 1}, "on_each_pair's_order": {"agree": 95, "disagree": 0, "too_close_to_tell": 10}, "mean_difference": -0.109, "mean_absolute_difference_as_percent_of_the_mean_size": 24.7, "mean_absolute_difference_in_changes_between_members_as_percent_of_their_mean_size": 18.4}}}, {"quantity": "the barrier of the lowest hop found at charge +1 (the proton moves to another O), in eV"}, {"quantity": "the barrier of the lowest hop found at charge −1 (H moves among the metals), in eV"}]}